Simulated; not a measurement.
{"formula": "FeCo5Zn2B2", "space_group": "P4/mbm", "property": "plasma frequency and Fermi velocity", "method": {"name": "r²SCAN", "program": "The DFT code and BoltzTraP2 26.3.1", "known_error": "In our tests on 28 metals, its plasma frequencies missed the measured ones by 13% in the median and were mostly too high, most of all in the magnets Fe and FeSn, at 1.7 and 2.6 times the measured."}, "notes": ["BoltzTraP2 interpolated the bands from 741 irreducible k-points. The sums over the Fermi surface are at 300 K, without spin–orbit coupling, averaged over magnetic domains. The plasma frequency is Drude's, unscreened. All electrons are taken to have one mean free path λ, which isn't calculated. Correlations that make electrons heavier are left out.", "These are the figures of the magnetic order that is given, and can change much with that order.", "The remaining notes are on the crystal's structure and ground state.", "r²SCAN puts the magnetic metals Cr, Fe and Co too low in energy beside many of their compounds, so one that has been made can seem unstable, most of all where that element is among its competing phases.", "r²SCAN can give a metal moments that are too large, or that the real one lacks, and can choose the wrong order."], "caution": "The crystal's structure or ground state is in some doubt; see the notes after the results.", "structure": {"cell": {"a": 8.595, "c": 2.76}, "sites": [["Fe", "2a", 0, 0, 0], ["Co", "2c", 0, 0.5, 0.5], ["Co", "8j", 0.0692, 0.216, 0.5], ["Zn", "4g", 0.1771, 0.6771, 0], ["B", "4g", 0.3773, 0.8773, 0]], "relaxed_in": "r²SCAN", "starting_structure": "a calculated one from the Alexandria database"}, "values": {"plasma_frequency_eV": 2.44, "rms_fermi_velocity_1e5_m_per_s": 2.3, "resistivity_times_mean_free_path_1e-16_ohm_m2": 21.1, "lowest_plasma_frequency_eV": 1.81, "highest_plasma_frequency_eV": 3.37, "resistivity_times_mean_free_path_along_best_axis_1e-16_ohm_m2": 11.7, "resistivity_times_mean_free_path_along_worst_axis_1e-16_ohm_m2": 35.1}, "ground_state": {"method": "r²SCAN", "program": "dft", "energy_above_hull_meV_per_atom": 141, "magnetic_order": "antiferromagnetic"}, "notes_on_the_results": {"notes": ["The plasma frequency is 1.81 eV in the ab plane and 3.37 along c, with a root mean square of 2.44. On their own k-mesh, these sums have 0.44 states per eV and atom at the Fermi level.", "The resistivity times λ is 35.1 × 10⁻¹⁶ Ω m² in the ab plane and 11.7 along c, with a harmonic mean of 21.1.", "The remaining notes are on the crystal's structure and ground state.", "In its magnetic order, a distortion strains the crystal by up to 0.8% and shifts atoms by up to 0.10 Å, which is averaged out in the structure that is given."]}, "run_times": {"this_property": ["r²SCAN single point with band energies, 6 runs (20 atoms, 450 k-points, spin-polarised): from 55 s to 2.9 min (both of those: bands at 320 k-points) on 16 vCPUs, summing to 11 min.", "BoltzTraP2, band interpolation and Boltzmann transport, 3 runs (20 atoms): from 5 s (22 bands, 108 irreducible k-points) to 8 s (22 bands, 741 irreducible k-points) on 4 vCPUs (Intel Xeon), summing to 19 s.", "Together these used 2.9 vCPU-hours."]}}